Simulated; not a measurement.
{"formula": "K2GeSe3", "space_group": "P-1", "property": "point defect", "of": {"defect": "interstitial Ge"}, "method": {"name": "r²SCAN+rVV10 supercell at one k-point, searched from several starting structures in PBEsol, corrected for its size, and set against HSE06's band edges", "program": "VASP 6.6.1, with our DFT code for the band edges and the permittivity, and pydefect 0.10.1 for the correction", "known_error": "This sort of defect wasn't checked systematically, but donors' levels deeper than 0.1 eV were 0.4 eV from measured ones on average, and anion vacancies' 0.6 eV; formation energies were 0.5 eV off for Schottky and Frenkel pairs, nearly all in halides, and a like calculation of neutral oxygen vacancies was 0.8 eV off."}, "notes": ["Charges from +4 to 0 were calculated, in a supercell of 48 atoms whose images lie 11.6 Å apart. There, at one mean-value k-point, away from Γ, VASP relaxed 19 defect structures with PBEsol, and then, with r²SCAN+rVV10, the best at each charge that the defect held. A relaxation stops, often at its first step in the second functional, once it is predicted to gain under 4 meV more in the first or 8 meV in the second, and that gain is counted. One that runs out of steps may have up to 50 meV left. The size correction (after Kumagai and Oba) uses a static permittivity of 6.7 to 8.1 by axis.", "Only its likeliest places were calculated, so a lower one may have been missed. Only the nearest neighbours are listed, so longer bonds may be left out.", "The remaining notes are on the crystal's structure and ground state.", "The gap in r²SCAN+rVV10 is typically 20 to 30% too narrow, by our tests."], "caution": "Some of these results are doubtful; see the notes after them.", "values": {"stable_charges": null, "transition_levels": null, "formation_energy_with_fermi_level_at_valence_band_top_eV": null, "formation_energy_with_fermi_level_in_mid_gap_eV": null}, "structure": {"cell": {"a": 6.811, "b": 7.371, "c": 8.497, "alpha": 74.47, "beta": 72.64, "gamma": 66.77}, "sites": [["K", "2i", 0.1004, 0.2023, 0.1176], ["K", "2i", 0.3563, 0.5368, 0.3146], ["Ge", "2i", 0.3594, 0.0596, 0.6872], ["Se", "2i", 0.1564, 0.3874, 0.716], ["Se", "2i", 0.2761, 0.9552, 0.4705], ["Se", "2i", 0.3708, 0.8132, 0.921]], "relaxed_in": "r²SCAN+rVV10", "starting_structure": "a calculated one from the Materials Project"}, "ground_state": {"method": "r²SCAN+rVV10", "program": "our DFT code", "energy_above_hull_meV_per_atom": 0, "magnetic_order": "none"}, "notes_on_the_results": {"notes": ["The band edges are HSE06's, by our DFT code, 2.7 eV apart. Aligned by the mean electrostatic potential, HSE06's valence-band top lies 0.32 eV below r²SCAN+rVV10's, and its conduction-band bottom 0.32 eV above r²SCAN+rVV10's, whose gap is 2.03 eV with the supercell's settings. Unless it is said below, a deep level stays put while those edges move, so its depth changes by that edge's shift.", "The defect's levels aren't settled, since at a charge of +4 the whole cell rearranged. Started from the same rearrangement, the perfect supercell gains nothing that matters in PBEsol, so the rearrangement is the defect's own, and reaches too far for this cell.", "The study goes on without counting those runs of the defect, so none of the numbers below is settled. As the Fermi level rises through the gap, the defect's charge goes from +2 to 0. (+2/0) isn't settled: at a charge of +1, the search for a trapped electron found only one that has at most a quarter of its orbital on any one atom, and whose depth this method can't give. Such a carrier can still be a small polaron that one atom shares with its neighbours. By r²SCAN or r²SCAN+rVV10, with the self-interaction taken out, most that we examined had over two thirds of their orbital on seven atoms. Whatever that state's energy, the charges +2 and 0 cross 1.15 eV above the valence-band top and 1.51 eV below the conduction-band bottom. The charge of 0 may not be stable at all, since the state at a charge of +1 may lie lower.", "At a charge of +2, it has 4 Se at 2.57 to 3.12 Å and 1 K at 3.11 Å. At a charge of 0, it has 1 Se at 2.29 Å and 1 Ge at 2.46 Å, and one Se atom has moved 0.8 Å away from it.", "Formation energy, not settled: 2.00 eV with the Fermi level in mid-gap (−0.31 eV at the valence-band top and 2.00 eV at the conduction-band bottom), under the conditions of growth that favour the defect most, with a chemical potential, counted from the element at 0 K, of −0.14 eV for Ge, in equilibrium with solid K₄Ge₃Se₈ (structure by analogy) and solid K₄Ge₂Se₅ (structure by analogy). Under the conditions that favour it least, it costs 0.99 eV more. Where the energy is below zero, the defect would form until it had moved the Fermi level.", "At a charge of +4 at least one starting structure didn't settle, or rearranged the whole cell, and is left out. No run was made at a negative charge, since the search stops where PBEsol shows no level of the defect's own for more electrons, so such a state isn't ruled out.", "These further numbers aren't settled. A state at a charge of +1 isn't counted, since a carrier might trap itself more deeply. Another state at a charge of +4 isn't counted, since the whole cell rearranged. If they are counted, then by r²SCAN+rVV10's own states, at +4, +3, +2, +1 and 0, the metastable (+2/+1) lies 1.33 eV above the valence-band top, and the uncounted state at a charge of +4 misses being stable by 0.52 eV. At a charge of +1 the search for a trapped electron found one that is bound by 1.56 eV, but only 25% of it lies on its leading atom. The distortion that traps the electron costs 0.71 eV, so that its light would peak at 0.40 eV."]}, "run_times": {"this_property": ["Our DFT code, r²SCAN single point, 2 runs (12 atoms): 11 s (36 k-points) and 33 s (120 k-points) on 4 vCPUs (Intel Xeon 6975P-C).", "Our DFT code, r²SCAN single point with band energies, 2 runs (12 atoms): 13 s (60 k-points, bands at 4 k-points) and 25 s (36 k-points, bands at 106 k-points) on 4 vCPUs.", "Our DFT code, r²SCAN single point with band energies, 2 runs (12 atoms, 36 k-points): 9 s (bands at 45 k-points) and 24 s (bands at 53 k-points) on 16 vCPUs (AMD EPYC).", "Our DFT code, HSE06 single point with band energies (12 atoms, 36 k-points, bands at 3 k-points): 1.9 min on 32 vCPUs (AMD EPYC).", "Our DFT code, r²SCAN DFPT Γ-point phonons, permittivity and Born charges with their ground state (12 atoms, 48 k-points, further k-points of its own for the field's response): 46 s on 16 vCPUs (AMD EPYC).", "pydefect, finite-size charge corrections, 27 runs: 2 to 4 s each on 4 vCPUs, summing to 72 s.", "Its runs, timed or not, include those on the perfect crystal, and any on an element, but not those behind its hull of competing phases."]}}